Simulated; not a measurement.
{"formula": "RbLi2(IO3)3", "space_group": "P2_1/c", "property": "band gap", "method": {"name": "HSE06, without phonons or spin–orbit coupling, but for the values that name the coupling", "program": "dft", "known_error": "In our tests on crystals other than halides to which it gave 4 to 6 eV, HSE06 missed 14 measured band gaps by 0.4 eV on average, nearly always too narrow, and 28 edges of absorption by as much, either way."}, "notes": ["HSE06's band edges were sought on its k-mesh, at points where the ground state's bands lie at or near their edges, and where its own levels pointed to a narrower gap. So a place that symmetry doesn't fix is usually taken from those bands, and is only rough.", "The change that spin–orbit coupling makes to the gap is from HSE06 made self-consistent with it.", "Coordinates of k are in the reciprocal axes of the conventional cell."], "structure": {"cell": {"a": 8.342, "b": 11.11, "c": 11.289, "beta": 111.61}, "sites": [["Rb", "4e", 0.2099, 0.0433, 0.1604], ["Li", "4e", 0.1281, 0.2156, 0.8614], ["Li", "4e", 0.4843, 0.7113, 0.6501], ["I", "4e", 0.0887, 0.68, 0.9531], ["I", "4e", 0.2764, 0.5558, 0.3235], ["I", "4e", 0.4144, 0.1307, 0.5642], ["O", "4e", 0.0311, 0.7374, 0.3034], ["O", "4e", 0.0979, 0.2243, 0.5111], ["O", "4e", 0.1535, 0.5398, 0.1544], ["O", "4e", 0.1515, 0.0431, 0.8835], ["O", "4e", 0.2418, 0.7129, 0.5525], ["O", "4e", 0.3599, 0.2062, 0.4115], ["O", "4e", 0.3681, 0.58, 0.9123], ["O", "4e", 0.4563, 0.0413, 0.833], ["O", "4e", 0.4702, 0.2423, 0.1727]], "relaxed_in": "r²SCAN", "starting_structure": "a measured one from the Crystallography Open Database"}, "values": {"band_gap_eV": 5.28, "gap_type": "indirect", "valence_top_at": "near k = (0.46, 0.3, −0.14)", "conduction_bottom_at": "near k = (0, 0.33, 0)", "least_direct_gap_eV": 5.32, "least_direct_gap_at": "near k = (0.43, 0, −0.5)", "band_gap_with_spin_orbit_eV": 5.22, "least_direct_gap_with_spin_orbit_eV": 5.28}, "ground_state": {"method": "r²SCAN", "program": "dft", "energy_above_hull_meV_per_atom": 0, "band_gap_eV": 4.33, "band_gap_with_spin_orbit_eV": 4.27, "magnetic_order": "none"}, "run_times": {"this_property": ["HSE06 single point with band energies, 2 runs (60 atoms, 6 k-points): 71 s (bands at 3 k-points) and 1.7 min (bands at 10 k-points) on 32 vCPUs (Intel Xeon).", "HSE06+SOC single point with band energies (60 atoms, 6 k-points, bands at 3 k-points): 12 min on 32 vCPUs (Intel Xeon).", "Together these used 8.0 vCPU-hours."]}}